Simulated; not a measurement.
{"formula": "CaIr2Al2", "space_group": "P4/mbm", "property": "optical response and colour of a metal", "method": {"name": "r²SCAN", "program": "dft", "known_error": "In our tests on 21 metals, its reflectance near 633 nm missed the measured one by 4 percentage points in the median, but by 19 to 28 in copper, TiN and AuAl₂, and in an earlier test by 38 in VN."}, "notes": ["The spectrum is that of independent particles, without local fields or spin–orbit coupling. The free electrons' damping isn't calculated, but taken as 0.1 eV. The transitions between bands are smeared by 0.1 eV, and their lifetimes, which would smooth peaks and dips, are left out.", "A reflectance is a flat surface's at normal incidence, and the colour is that of its mirror reflection in daylight. They and ε are means over polarisations. The film is free-standing and has that mean ε, and the sunlight is AM1.5G. The sphere is far smaller than the wavelength, and a value for a range is a mean over photon energy.", "The lowest plasmon is taken as the first energy at which ε₁ rises through zero with an ε₂ under 2, or under 5 if that zero is sharp. The strongest peak of energy loss can lie far higher. Over 8 eV ε₁ often grazes zero, so the plasmon can be many eV wide, and another zero could have counted. Its energy hasn't been tested against measurement."], "caution": "The crystal's structure or ground state is in some doubt; see the notes after the results.", "structure": {"cell": {"a": 7.496, "c": 2.881}, "sites": [["Ca", "2a", 0, 0, 0], ["Ir", "4g", 0.1517, 0.6517, 0], ["Al", "4h", 0.3602, 0.8602, 0.5]], "relaxed_in": "r²SCAN", "starting_structure": "a calculated one from the Alexandria database"}, "values": {"unscreened_plasma_energy_of_free_electrons_eV": 4.71, "least_unscreened_plasma_energy_over_polarisations_eV": 4.64, "polarisation_of_plasmon_and_onset": "none, as they are those of the mean ε", "lowest_plasmon_eV": 18.12, "interband_onset_eV": null, "reflectance_percent": {"450 nm": 40, "550 nm": 42, "633 nm": 50, "650 nm": 51}, "permittivity_at_633_nm": {"ε1": -2.6, "ε2": 15}, "interband_ε2": {"0.5 eV": 27, "0.75 eV": 23, "1 eV": 19, "1.25 eV": 18, "1.5 eV": 21, "2 eV": 14, "3 eV": 9.7, "5 eV": 8.8}, "plasmonic_quality_−ε1/ε2_at_633_nm": 0.17, "colour_CIELAB": {"L*": 72, "a*": 4, "b*": 5, "C*": 6}, "sunlight_absorbed_by_an_opaque_piece_percent": 48, "daylight_through_a_10_nm_film_percent": 35, "width_of_hyperbolic_range_eV": 0.0, "absorption_of_a_small_sphere_in_water_um2_per_um3": {"400 to 700 nm": 17, "700 to 1350 nm": 7.5}, "mean_interband_ε2_from_800_to_2500_nm": 21}, "ground_state": {"method": "r²SCAN", "program": "dft", "energy_above_hull_meV_per_atom": 66, "magnetic_order": "none"}, "notes_on_the_results": {"notes": ["The free electrons' plasma energy is 4.71 eV (4.6 across c and 4.8 along c). The mean ε₁ first rises through zero at 1.19 eV, but with an ε₂ of 19 that is too damped to count as a plasmon. The lowest zero that is sharp, or has little loss, is the plasmon at 18.12 eV.", "Up to 8 eV, the mean ε₂ of the transitions between bands has a local peak of 21 at 1.5 eV. It is already over 1 at 0.3 eV, the lowest energy that is looked at, so no onset is given. A clear window, in which it stays under 1 just above the plasmon, is looked for only where the plasmon lies under 5 eV.", "At 633 nm, by axis, ε is −4.0 + 19i across c and 0.32 + 7.1i along c. Depending on the polarisation, it reflects 57% across c and 36% along c, a contrast of 22 points by the unrounded values.", "The absorption of a small sphere of it in water has no strong, clear peak between 0.5 and 5 eV, but rises to 48 μm² per μm³ by 5 eV. The sphere's plasmon needs ε₁ near −3.5 and a small ε₂.", "From 1.92 eV to 2.81 eV, ε₁ is negative for one polarisation and positive for another, and that is the widest of several such stretches. But to count as hyperbolic it has to be larger in size than ε₂ in both, and no such range is 0.05 eV wide. Within that stretch it comes nearest at 2.05 eV, where ε is −3.6 + 17i across c and 1.2 + 6.0i along c.", "The remaining notes are on the crystal's structure and ground state.", "Another structure of this formula, one from OQMD in space group P4/nmm, lies 34 meV per atom below the crystal."]}, "run_times": {"this_property": ["r²SCAN single point with independent-particle optics (10 atoms, 352 k-points, 176-point k-mesh for the optics, 133 bands, k·p interpolation between the k-points): 1.9 min on 4 vCPUs (Intel Xeon)."]}}